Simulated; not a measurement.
{"series": "C between the atoms in different crystals, at a charge of +2, as a scatterer of heat", "what_changes": "the host, in order of its own conductivity", "about": "These values are gathered from the members' own records, and the series may have further members that aren't given here. A pair of members is compared in the methods that have both. The methods disagree on it if two put it in opposite orders, each by more than any stated margin, and it's otherwise too close to tell if one is within that margin. Signs are counted likewise. A percentage is null where the mean size is within the margin. Agreement between methods doesn't show that they're right.", "quantities": [{"quantity": "the thermal resistivity that 1e20 defects per cm³ add at 300 K, in m K/kW", "methods_and_checks": ["Each value is from VASP's force constants in that method, our T-matrix for one defect, and phono3py's Boltzmann equation, with our own sum over the three lowest branches. HSE06 and PBEsol take part of their force constants from r²SCAN, so the three aren't independent. Scattering by free carriers is left out, and for dopants that give them the measured added resistivity is typically four times r²SCAN's. For other impurities r²SCAN's is typically off by a factor of 1.6, either way. Both missed our pass mark of 1.5. Defects nearly always lower the conductivity, so the tally of signs says little here."], "members": [{"member": "InP", "r²SCAN": 52.1, "HSE06": 45.4, "PBEsol": 58.1}, {"member": "AlN", "note": "It's rough in HSE06, for a reason that its own record gives.", "r²SCAN": 6.26, "HSE06": 7.2, "PBEsol": 5.74}], "agreement": {"all methods": {"on_each_member's_sign": {"agree": 2, "disagree": 0}, "on_each_pair's_order": {"agree": 1, "disagree": 0}}, "HSE06 against r²SCAN": {"on_each_member's_sign": {"agree": 2, "disagree": 0}, "on_each_pair's_order": {"agree": 1, "disagree": 0}, "mean_difference": -2.88, "mean_absolute_difference_as_percent_of_the_mean_size": 13.1, "mean_absolute_difference_in_changes_between_members_as_percent_of_their_mean_size": 16.7}, "PBEsol against r²SCAN": {"on_each_member's_sign": {"agree": 2, "disagree": 0}, "on_each_pair's_order": {"agree": 1, "disagree": 0}, "mean_difference": 2.74, "mean_absolute_difference_as_percent_of_the_mean_size": 11.2, "mean_absolute_difference_in_changes_between_members_as_percent_of_their_mean_size": 14.2}}}, {"quantity": "the fall in the conductivity, as a mean over directions, at 300 K with 1e20 defects per cm³, in per cent", "methods_and_checks": ["Each value is from VASP's force constants in that method, our T-matrix for one defect, and phono3py's Boltzmann equation, with our own sum over the three lowest branches. HSE06 and PBEsol take part of their force constants from r²SCAN, so the three aren't independent. Scattering by free carriers is left out, and for dopants that give them the measured added resistivity is typically four times r²SCAN's. For other impurities r²SCAN's is typically off by a factor of 1.6, either way. Both missed our pass mark of 1.5. Defects nearly always lower the conductivity, so the tally of signs says little here."], "members": [{"member": "InP", "r²SCAN": 76.8, "HSE06": 76.1, "PBEsol": 75.3}, {"member": "AlN", "note": "It's rough in HSE06, for a reason that its own record gives.", "r²SCAN": 68.0, "HSE06": 70.7, "PBEsol": 63.9}], "agreement": {"margin": 1.0, "all methods": {"on_each_member's_sign": {"agree": 2, "disagree": 0}, "on_each_pair's_order": {"agree": 1, "disagree": 0}}, "HSE06 against r²SCAN": {"on_each_member's_sign": {"agree": 2, "disagree": 0}, "on_each_pair's_order": {"agree": 1, "disagree": 0}, "mean_difference": 1.0, "mean_absolute_difference_as_percent_of_the_mean_size": 2.3, "mean_absolute_difference_in_changes_between_members_as_percent_of_their_mean_size": 38.6}, "PBEsol against r²SCAN": {"on_each_member's_sign": {"agree": 2, "disagree": 0}, "on_each_pair's_order": {"agree": 1, "disagree": 0}, "mean_difference": -2.8, "mean_absolute_difference_as_percent_of_the_mean_size": 3.9, "mean_absolute_difference_in_changes_between_members_as_percent_of_their_mean_size": 29.5}}}]}